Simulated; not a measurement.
{"formula": "Sr2ZnWO6", "space_group": "P2_1/c", "property": "point defect", "of": {"defect": "Fe on Zn's site"}, "method": {"name": "HSE06 supercell at one k-point, with the atoms held where r²SCAN left them after a search in PBEsol, and corrected for its size", "program": "VASP 6.6.1, with our DFT code for the band gap and the permittivities, and pydefect 0.10.1 for the correction", "known_error": "Twelve levels of V to Ni in five semiconductors, none an oxide or halide, lay 0.2 eV too near the valence band on average and up to 0.75."}, "notes": ["Charges from +4 to −2 were calculated, in a supercell of 80 atoms whose images lie 11.2 Å apart. There, at one mean-value k-point, away from Γ, VASP relaxed 38 defect structures with PBEsol, and then, with r²SCAN, the best at each charge that the defect held. A relaxation stops, often at its first step in the second functional, once it is predicted to gain under 4 meV more in the first or 8 meV in the second, and that gain is counted. One that runs out of steps may have up to 50 meV left. The size correction (after Kumagai and Oba) uses a static permittivity of 25 to 32 by axis.", "An electron that might trap itself beside it wasn't sought.", "The remaining notes are on the crystal's structure and ground state.", "In a wide-gap oxide of Ti, V, Nb, Ta, Mo or W, the gap in r²SCAN is typically 0 to 15% below the measured edge of absorption, by our tests.", "With spin–orbit coupling a gap in r²SCAN is usually too narrow, so it needn't be nearer the real one than the gap without."], "caution": "Some of these results are doubtful; see the notes after them.", "structure": {"cell": {"a": 5.627, "b": 5.607, "c": 9.713, "beta": 125.35}, "sites": [["Sr", "4e", 0.2524, 0.017, 0.7495], ["Zn", "2a", 0, 0, 0], ["W", "2d", 0.5, 0, 0.5], ["O", "4e", 0.2077, 0.0063, 0.2609], ["O", "4e", 0.2666, 0.7173, 0.0273], ["O", "4e", 0.3125, 0.2373, 0.0279]], "relaxed_in": "r²SCAN", "starting_structure": "a measured one from the Crystallography Open Database"}, "values": {"stable_charges": null, "transition_levels": null}, "ground_state": {"method": "r²SCAN", "program": "our DFT code", "energy_above_hull_meV_per_atom": 0, "magnetic_order": "none"}, "notes_on_the_results": {"notes": ["The perfect crystal gains by a distortion that a defect or a carrier set off in another calculation, so it is probably unstable at 0 K, and these numbers are for the undistorted form.", "VASP then ran HSE06 on seven of the defect's structures and on the perfect cell, with the atoms held. Those are the states that were stable in r²SCAN or might become so, with any other spin that lay lowest in PBEsol but that neither of the two could hold, and the hybrid hasn't tested any other charge. The valence-band top is the perfect cell's highest level, moved by r²SCAN's step from its k-point to the true top, and the gap of 4.6 eV is HSE06's by our DFT code. These values leave out spin–orbit coupling, which narrows the ground state's gap by 0.10 eV.", "Its levels in HSE06 aren't settled, since not every run finished soundly.", "Counting from the valence-band top, the study from r²SCAN's energies, in the same gap, has (+3/+2) at 1.20 eV; (+2/+1) at 1.37 eV; (+1/0) at 3.12 eV; (0/−1) at 3.94 eV; (−1/−2) at 4.19 eV.", "These further numbers aren't settled. A state at a charge of +4 isn't counted, since a carrier is held only weakly or loosely, and a distortion that wasn't calculated might trap it. If it is counted, then by HSE06's own states, at +4, +3, +2, +1, 0 and −1, (+4/+3) lies 0.17 eV above the valence-band top, (+3/+2) lies 0.42 eV above the valence-band top, (+2/+1) lies 0.61 eV above the valence-band top, (+1/0) lies 1.72 eV below the conduction-band bottom and (0/−1) lies 0.27 eV below the conduction-band bottom. The energy of so spread a hole depends on the cell. At its one k-point, the perfect crystal's highest filled level lies 0.13 eV below the valence-band top, and the hole gains up to 0.13 eV by exchange with itself."]}, "run_times": {"this_property": ["Our DFT code, r²SCAN single point (20 atoms, 36 k-points): 8 s on 4 vCPUs (AMD EPYC 9R45).", "Our DFT code, HSE06 single point with band energies (20 atoms, 24 k-points, bands at 6 k-points): 1.9 min on 16 vCPUs (AMD EPYC).", "Our DFT code, r²SCAN single point with band energies (20 atoms, 80 k-points, bands at 4 k-points): 14 s on 4 vCPUs (AMD EPYC).", "Our DFT code, r²SCAN DFPT Γ-point phonons, permittivity and Born charges with their ground state (20 atoms, 36 k-points, further k-points of its own for the field's response): 29 s on 16 vCPUs (AMD EPYC).", "pydefect, finite-size charge corrections, 45 runs: 2 to 3 s each on 4 vCPUs, summing to 1.8 min.", "Its runs, timed or not, include those on the perfect crystal, and the semilocal search for the defect's structures."]}}